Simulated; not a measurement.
{"formula": "BaCaTc2O8", "space_group": "P-3m1", "property": "refractive index and optical absorption", "method": {"name": "r²SCAN by independent particles, moved to HSE06's gap, without excitons, local fields, phonons or spin–orbit coupling", "program": "dft", "known_error": "We have no test on magnets, and in our tests on 54 other crystals with direct gaps over 1.2 eV, it missed the refractive index measured below the gap by 3% on average."}, "notes": ["The onsets share the error of HSE06's gap. In our one test on a magnet of a 4d or 5d metal HSE06's gap was about 2 eV wider than the measured one, and in 44 magnetic insulators of 3d metals it missed by 0.7 eV on average.", "Coordinates of k are in the reciprocal axes of the conventional cell.", "The remaining notes are on the crystal's structure and ground state.", "r²SCAN can choose the wrong magnetic order, or give one to a crystal that really has none."], "caution": "Some of these results are doubtful; see the notes after them.", "structure": {"cell": {"a": 5.849, "c": 7.574}, "sites": [["Ba", "1a", 0, 0, 0], ["Ca", "1b", 0, 0, 0.5], ["Tc", "2d", "1/3", "2/3", 0.2211], ["O", "2d", "1/3", "2/3", 0.9903], ["O", "6i", 0.1673, 0.8327, 0.2913]], "relaxed_in": "r²SCAN", "starting_structure": "a calculated one from the Alexandria database"}, "values": {"refractive_index_at_long_wavelengths": 1.96, "electronic_permittivity": 3.87, "refractive_index_at_589_nm": 1.35, "refractive_index_at_589_nm_by_polarisation": {"across c": 1.08, "along c": 2.0}, "birefringence_at_long_wavelengths": 0.17, "birefringence_at_589_nm": 1.313, "abbe_number": null, "onset_of_direct_absorption_at_1_per_μm_eV": 1.77, "onset_above_band_gap_eV": 0.07, "onset_of_direct_absorption_at_10_per_μm_eV": 1.79, "direct_absorption_at_589_nm_per_μm": 4.6, "efficiency_of_an_ideal_solar_cell_0.5_μm_thick_by_direct_absorption_percent": 19.4}, "ground_state": {"method": "r²SCAN", "program": "dft", "energy_above_hull_meV_per_atom": 81, "magnetic_order": "antiferromagnetic", "kind_of_order_is_decided_in_this_method": false}, "notes_on_the_results": {"notes": ["Every transition is moved up by 1.42 eV, which makes the least direct gap 1.77 eV, as in HSE06. The band gap in HSE06 is 1.69 eV, and without phonons nothing is absorbed between the two.", "The transition across r²SCAN's least direct gap, at a point near k = (0.21, 0.19, 0.5), is weak: its Kane energy 2|p|²/m is 0.03 eV, as a mean over polarisations (0.04 across c and 0.00 along c). No transition at that point up to 3.0 eV higher has a mean Kane energy of 1 eV. But absorption is strong just above that gap, so the transition across the least direct gap doesn't describe the edge.", "Some polarisation reaches 1 per μm at 1.77 eV, and at 2.27 eV all of them do, a spread of 0.51 eV. By axis, it is first reached at 1.77 eV across c and 2.19 eV along c. In between, the strongest absorption falls back to 0.36 per μm, at 2.17 eV.", "Up to 9 eV, the mean ε₂, smoothed by 0.1 eV, has 5 peaks, of which the lowest in energy and the most prominent are 3.2 at 1.9 eV, 0.51 at 2.9 eV, 3.8 at 6.2 eV and 4.1 at 8.0 eV.", "Light of 589 nm lies above the direct gap, so the index there is the real part of a complex one, which we haven't tested and which can change fast with the wavelength. The mean index doesn't rise from 656 nm to 486, where it is 2.00 and 1.77, so it has no Abbe number.", "The mean indices, the absorption, its onsets and the efficiency are from n and k averaged over the three principal polarisations, whose permittivities are the eigenvalues of the complex tensor. The electronic permittivity is the mean of those eigenvalues in the static limit, and so needn't be the mean index squared. At 589 nm the three polarisations have indices of 0.69, 1.36 and 2.01, and coefficients 4πk/λ of 6.4, 7.2 and 0.04 per μm. The calculated state has less symmetry than the space group, so the principal polarisations aren't those that the space group singles out, and this spectrum is that of one domain. A figure across c is from ε averaged over that plane. The onsets that are given for single polarisations are for linear ones, which needn't be these. Where the polarisations differ much, a real film or powder can be far from their mean, depending on its grains' size and orientation.", "Sunlight (AM1.5G) offers 22.7 mA/cm² above the band gap of 1.69 eV, of which a film 500 nm thick on a mirror, with no reflection at its front, absorbs 15.2 by direct transitions. With only the radiative loss of a perfect absorber with that gap, a film's efficiency would be 19.4%. That is as uncertain as the absorption near the edge.", "The shift exceeds the gap that it corrects, so the strength of the absorption near the edge is uncertain. Where that absorption is strong, the index is uncertain too, even at long wavelengths. In a magnet one shift for all transitions is crude, and those within an ion's own shell, which colour many such crystals, are missing. Its magnetic order, with its orbitals, has less symmetry than the given structure, and so adds to any difference between polarisations. Domains, or warmth, would average that part out.", "The order of its spins splits polarisations that the given structure makes alike, so the spread of the onsets is unsure, and the birefringence may owe something to that order.", "HSE06 can hold up moments and open a false gap in a compound of a 4d or 5d metal that is really a metal, as many ruthenates and molybdates are.", "The remaining notes are on the crystal's structure and ground state.", "A distortion to a lower symmetry strains the crystal by up to 2.3% and shifts atoms by up to 0.08 Å, which is averaged out in the structure that is given.", "Without a U, the gap in r²SCAN of a compound with moments on an open d shell can be several times too narrow."]}, "run_times": {"this_property": ["HSE06 single point with band energies (12 atoms, 36 k-points, bands at 6 k-points, spin-polarised): 47 s on 16 vCPUs (Intel Xeon).", "r²SCAN single point with independent-particle optics (12 atoms, 180 k-points, 114 bands, k·p interpolation between the k-points, spin-polarised): 71 s on 16 vCPUs (Intel Xeon).", "r²SCAN single point with independent-particle optics (12 atoms, 180 k-points, 1 k-point for the optics, 35 empty bands, spin-polarised): 61 s on 16 vCPUs (Intel Xeon).", "Together these used 48 vCPU-minutes."]}}